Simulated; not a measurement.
{"material": "amorphous SiO₂/largely crystalline HfO₂ with an oxide layer of 50% Sm and 50% Sr", "family": "dipole layers between amorphous silica and largely crystalline hafnia", "design": {"dopant": "Sm", "codopant": "Sr", "share": 50}, "added_cations_1e14_per_cm2": {"Sm": 3.63, "Sr": 3.63}, "method": "Learned potentials made this structure. NEP89 quenched the two films, and PET-MAD relaxed them, and then, with every mass set to 25 u, melted the middle of the stack at 5000 K, held it at 3200 K for 4.5 ps, cooled it to 1400 K in 9 ps and then to 100 K, and relaxed it. r²SCAN in our DFT code at 500 eV (PAW, Γ point, dipole correction) then relaxed it for up to 12 steps, towards 0.12 eV/Å. Atoms tagged 0 stayed where the potentials put them, and those tagged 2 moved as one body. The undoped stacks' and crystalline oxides' values were calculated beforehand in our DFT code, with the same PAW files. A threshold shift is the vacuum step of a blank, which is the same stack with a layer of HfO₂, less this stack's. The learned potential is poor for open 4f shells, so it melted Y in place of Sm, and only the DFT relaxation tells the two apart. There Sm is trivalent, with its 4f electrons held in the core, so their levels are left out of the gap.", "check_against_measurements": "This method missed its check: for six elements, differences between mean shifts were 0.32 V off, where 0.25 was allowed and predicting no change gives 0.44. That supports a large change's direction, and not its size. The other quantities are unchecked. No measured shift was compared for Sm. Measured with Sr alone, in other stacks: the most negative of five caps of unknown dose (Kirsch et al., Applied Physics Letters, 2008), whose shifts were 0.25 to 0.6 V in size (Sivasubramani et al., VLSI Symposium 2007).", "limits": "There is no silicon channel, gate metal or fixed charge, and the layer was put at the interface by hand. The potentials have no explicit long-range electrostatics. PET-MAD's energies favour large dipoles more than r²SCAN's do, so it probably exaggerates differences between layers. The slab's free faces can set its gap. The melt's height is fixed by an assumed volume for each oxide, which the added thickness mostly repeats.", "note": "This is one small glass. Its step scatters from glass to glass by 0.6 to 1.2 V, depending on the layer, so only the mean of many is a prediction. A state's shares are as our DFT code divides it among the atoms, and another division would give other shares.", "caution": "Some of these results are doubtful; see the notes after them.", "zero_of_the_shifts": "The blank only adds HfO₂ to HfO₂, which should shift nothing, yet its vacuum step lies 0.26 ± 0.05 V from that of the stack with no layer, for an unknown cause. So the zero of these shifts is unsure by about that much, and those from the blank were mostly more negative than the measured ones.", "threshold_shift_of_all_cells_V": {"mean": -0.923, "standard_error": 0.067, "cells": 128, "mean_from_the_stack_with_no_layer": -0.659}, "r2SCAN": {"vacuum_step_hafnia_less_silica_eV": -0.716, "slab_gap_eV": 4.244, "highest_filled_state_shares": {"Si": 0.0, "O": 0.95, "Hf": 0.04, "Sr": 0.01, "Sm": 0.0}, "lowest_empty_state_shares": {"Si": 0.0, "O": 0.4, "Hf": 0.6, "Sr": 0.0, "Sm": 0.0}, "threshold_shift_V": -1.117, "largest_force_left_eV_per_angstrom": 0.55, "dopants": {"Sm": {"effective_coordination_number": 5.77, "oxygen_bond_angstrom": 2.35, "share_of_its_oxygens_on_Si": 0.6, "share_of_its_oxygens_on_Hf": 0.5}, "Sr": {"effective_coordination_number": 5.49, "oxygen_bond_angstrom": 2.508, "share_of_its_oxygens_on_Si": 0.63, "share_of_its_oxygens_on_Hf": 0.37}}, "Si_O_Si_bridges": 41, "oxygens_on_one_Si": 14, "O_O_bonds": 0}, "structure_from_the_learned_potentials": {"cell_angstrom": [10.5, 10.5, 29.0], "elements": "Si O O O O Si O Si O O O O O O O O Si O O O O Si Si O Si Si Si Si O O O O O O O O O Si O O O Si Si O O O Si O Si Si Si Si O O Si O O O O O O O Si Si O O Si Si O Si O O Hf O O O Hf O O Hf O Hf Hf Hf O O O Hf Hf Hf O O O O O O O O O O O Hf O Hf Hf O O O Hf Hf O Hf O Hf O O O O O Hf Hf O O O O O Hf O O O O Hf Hf O Hf O O O O O O O Hf Hf O O O O Sr O Sr Sr Sr Sm Sm O O O O O Sm Sm", "tags": "111110011001101000000000011101110111111111001001100110110110101100000001212111111121211212121212122122221121111111212222212221112212211122221222111111111111111111", "positions_angstrom": [[2.54, 9.433, 10.661], [6.72, 4.692, 11.723], [8.738, 0.204, 13.959], [1.423, 6.341, 12.308], [3.904, 10.262, 10.252], [8.188, 0.898, 6.687], [1.486, 5.811, 5.038], [3.302, 9.153, 13.451], [1.335, 5.713, 9.693], [5.612, 6.841, 7.035], [10.018, 4.666, 8.297], [8.647, 3.664, 10.236], [0.265, 7.212, 14.704], [2.063, 1.444, 7.658], [8.752, 8.995, 10.245], [3.98, 1.221, 5.709], [5.26, 0.381, 6.28], [0.76, 6.857, 7.353], [5.217, 0.581, 7.881], [10.128, 4.132, 5.791], [8.543, 2.496, 7.014], [6.962, 6.324, 7.833], [1.515, 7.2, 5.947], [6.756, 0.891, 5.875], [4.861, 9.972, 8.989], [2.244, 6.344, 10.866], [9.782, 2.539, 10.646], [8.378, 1.393, 12.947], [9.312, 0.175, 5.713], [4.212, 2.474, 13.43], [8.495, 6.392, 10.784], [0.522, 3.502, 14.596], [3.102, 7.544, 6.161], [2.671, 7.838, 10.348], [5.244, 0.818, 15.109], [2.23, 9.402, 12.239], [6.259, 9.412, 9.608], [10.052, 3.776, 13.346], [1.425, 10.241, 9.836], [0.035, 1.83, 9.349], [6.711, 5.474, 9.226], [3.798, 1.376, 14.562], [1.259, 4.335, 5.752], [4.125, 8.691, 8.296], [3.5, 5.446, 11.172], [7.865, 5.227, 6.968], [2.407, 1.551, 6.028], [9.941, 7.937, 12.322], [0.094, 6.75, 13.202], [0.943, 5.465, 8.174], [9.067, 4.085, 7.046], [7.751, 9.16, 8.996], [6.767, 1.406, 12.84], [0.387, 9.993, 7.577], [8.595, 7.894, 11.452], [8.635, 2.953, 13.543], [1.448, 0.438, 5.332], [9.08, 1.332, 11.479], [5.253, 7.118, 15.915], [7.754, 7.709, 8.266], [0.199, 3.265, 11.864], [8.077, 10.421, 8.032], [7.704, 4.991, 10.498], [4.152, 6.543, 14.902], [0.643, 8.482, 5.395], [5.111, 9.277, 5.956], [0.287, 9.986, 5.954], [4.492, 8.036, 6.839], [2.027, 2.975, 5.294], [0.948, 0.635, 8.578], [1.867, 4.512, 7.255], [6.898, 9.388, 16.033], [8.577, 9.773, 22.423], [8.739, 2.694, 20.372], [4.696, 9.766, 23.91], [2.241, 0.964, 18.907], [7.89, 1.075, 19.434], [2.109, 3.823, 17.639], [7.567, 1.828, 17.475], [2.386, 4.451, 19.502], [4.853, 5.639, 13.715], [4.289, 7.887, 19.698], [0.743, 1.011, 23.52], [1.734, 9.518, 18.097], [7.462, 1.024, 22.14], [8.913, 6.332, 20.27], [8.396, 8.442, 18.039], [5.994, 1.019, 23.534], [6.802, 7.563, 17.175], [3.334, 6.257, 22.429], [4.566, 1.68, 17.677], [1.888, 9.759, 23.948], [3.342, 8.383, 18.05], [4.697, 6.26, 23.911], [3.359, 6.214, 20.325], [1.889, 6.256, 23.948], [0.866, 3.157, 20.051], [7.142, 6.272, 23.962], [1.892, 2.758, 23.947], [0.781, 5.625, 19.249], [4.747, 4.516, 21.946], [0.745, 8.009, 23.525], [4.743, 1.014, 21.948], [0.744, 4.509, 23.524], [0.564, 1.136, 20.072], [2.999, 10.499, 14.297], [4.7, 2.768, 23.903], [3.116, 5.468, 15.578], [7.74, 4.099, 17.088], [9.648, 8.173, 19.542], [2.872, 2.233, 15.579], [4.357, 1.072, 19.609], [5.936, 7.252, 18.93], [9.677, 4.496, 19.689], [9.99, 1.023, 21.936], [3.614, 2.886, 20.357], [9.994, 8.018, 21.941], [4.747, 8.008, 21.951], [9.947, 9.772, 23.894], [5.993, 4.519, 23.536], [8.58, 6.272, 22.429], [1.008, 0.031, 16.544], [7.465, 8.02, 22.144], [7.143, 2.77, 23.956], [7.139, 9.77, 23.953], [7.367, 4.499, 18.978], [5.693, 4.136, 20.046], [6.095, 10.447, 18.85], [2.216, 1.009, 22.132], [9.948, 6.267, 23.902], [4.484, 4.582, 18.619], [8.578, 2.773, 22.425], [3.333, 9.76, 22.431], [8.585, 9.855, 20.322], [6.112, 0.623, 16.934], [0.397, 8.041, 17.857], [9.991, 4.521, 21.94], [2.22, 8.008, 22.139], [7.464, 4.526, 22.145], [2.216, 4.508, 22.134], [3.721, 9.765, 20.336], [9.95, 2.769, 23.896], [5.996, 8.016, 23.538], [3.332, 2.76, 22.426], [4.781, 9.07, 12.836], [3.177, 7.774, 14.316], [9.706, 5.35, 13.184], [6.129, 2.249, 19.972], [2.66, 4.28, 13.214], [9.694, 3.923, 17.584], [9.678, 9.16, 15.792], [5.375, 6.882, 11.611], [0.816, 5.872, 16.658], [0.9, 2.201, 16.705], [6.161, 3.562, 13.501], [0.738, 9.551, 19.904], [7.344, 8.224, 12.396], [6.24, 3.659, 15.763], [7.876, 5.998, 16.586], [9.828, 1.113, 18.588], [6.569, 9.821, 13.779], [4.114, 3.74, 16.657]]}, "structure_after_r2SCAN": {"cell_angstrom": [10.5, 10.5, 29.0], "elements": "Si O O O O Si O Si O O O O O O O O Si O O O O Si Si O Si Si Si Si O O O O O O O O O Si O O O Si Si O O O Si O Si Si Si Si O O Si O O O O O O O Si Si O O Si Si O Si O O Hf O O O Hf O O Hf O Hf Hf Hf O O O Hf Hf Hf O O O O O O O O O O O Hf O Hf Hf O O O Hf Hf O Hf O Hf O O O O O Hf Hf O O O O O Hf O O O O Hf Hf O Hf O O O O O O O Hf Hf O O O O Sr O Sr Sr Sr Sm Sm O O O O O Sm Sm", "tags": "111110011001101000000000011101110111111111001001100110110110101100000001212111111121211212121212122122221121111111212222212221112212211122221222111111111111111111", "positions_angstrom": [[2.535, 9.546, 10.706], [6.836, 4.752, 11.695], [9.064, 0.027, 13.746], [1.537, 6.256, 12.315], [3.883, 10.336, 10.202], [8.188, 0.898, 6.687], [1.486, 5.811, 5.038], [3.51, 9.342, 13.357], [1.372, 5.767, 9.671], [5.612, 6.841, 7.035], [10.018, 4.666, 8.297], [8.631, 3.598, 10.162], [0.389, 7.223, 14.645], [2.063, 1.444, 7.658], [8.791, 8.969, 10.213], [3.98, 1.221, 5.709], [5.26, 0.381, 6.28], [0.76, 6.857, 7.353], [5.217, 0.581, 7.881], [10.128, 4.132, 5.791], [8.543, 2.496, 7.014], [6.962, 6.324, 7.833], [1.515, 7.2, 5.947], [6.756, 0.891, 5.875], [4.861, 9.972, 8.989], [2.288, 6.389, 10.844], [9.868, 2.565, 10.509], [8.676, 1.219, 12.773], [9.312, 0.175, 5.713], [4.468, 2.487, 13.098], [8.675, 6.325, 10.64], [0.855, 3.529, 14.343], [3.102, 7.544, 6.161], [2.614, 7.943, 10.46], [5.67, 1.279, 14.988], [2.317, 9.695, 12.294], [6.26, 9.402, 9.604], [10.282, 3.748, 13.178], [1.387, 10.297, 9.874], [0.06, 1.899, 9.179], [6.724, 5.479, 9.22], [4.169, 1.598, 14.423], [1.259, 4.335, 5.752], [4.125, 8.691, 8.296], [3.591, 5.526, 11.045], [7.865, 5.227, 6.968], [2.407, 1.551, 6.028], [10.095, 7.852, 12.203], [0.19, 6.696, 13.169], [0.943, 5.465, 8.174], [9.067, 4.085, 7.046], [7.758, 9.159, 8.996], [7.076, 1.254, 12.642], [0.387, 9.993, 7.577], [8.728, 7.801, 11.365], [8.964, 2.774, 13.417], [1.448, 0.438, 5.332], [9.356, 1.252, 11.309], [5.771, 7.874, 15.333], [7.754, 7.709, 8.266], [0.32, 3.344, 11.641], [8.077, 10.421, 8.032], [7.779, 4.981, 10.434], [4.49, 6.968, 14.843], [0.643, 8.482, 5.395], [5.111, 9.277, 5.956], [0.287, 9.986, 5.954], [4.492, 8.036, 6.839], [2.027, 2.975, 5.294], [0.948, 0.635, 8.578], [1.867, 4.512, 7.255], [7.39, 9.884, 16.053], [9.133, 10.163, 22.308], [9.271, 3.101, 20.262], [5.252, 10.156, 23.794], [2.77, 1.323, 18.76], [8.432, 1.477, 19.329], [2.6, 4.164, 17.544], [8.193, 2.275, 17.412], [2.931, 4.8, 19.391], [4.926, 5.787, 13.768], [4.756, 8.277, 19.592], [1.298, 1.402, 23.405], [2.24, 9.903, 17.97], [8.018, 1.414, 22.025], [9.45, 6.719, 20.17], [8.89, 8.661, 17.91], [6.55, 1.409, 23.418], [7.201, 8.031, 17.04], [3.89, 6.647, 22.314], [5.069, 2.08, 17.571], [2.444, 10.149, 23.832], [3.862, 8.783, 17.916], [5.253, 6.651, 23.796], [3.888, 6.588, 20.21], [2.445, 6.646, 23.832], [1.395, 3.533, 19.952], [7.698, 6.663, 23.846], [2.448, 3.148, 23.832], [1.334, 6.0, 19.173], [5.303, 4.907, 21.83], [1.301, 8.4, 23.409], [5.299, 1.404, 21.833], [1.3, 4.899, 23.408], [1.148, 1.511, 19.98], [3.492, 10.641, 14.322], [5.256, 3.159, 23.787], [3.683, 6.148, 15.99], [8.249, 4.5, 16.975], [10.167, 8.551, 19.444], [3.303, 2.599, 15.361], [4.916, 1.464, 19.479], [6.364, 7.643, 18.764], [10.219, 4.885, 19.586], [10.546, 1.414, 21.821], [4.131, 3.239, 20.25], [10.55, 8.408, 21.825], [5.303, 8.399, 21.836], [10.503, 10.163, 23.779], [6.549, 4.909, 23.42], [9.136, 6.663, 22.314], [1.464, 0.32, 16.4], [8.021, 8.411, 22.028], [7.698, 3.16, 23.84], [7.695, 10.16, 23.837], [7.91, 4.91, 18.865], [6.259, 4.542, 19.944], [6.667, 10.914, 18.68], [2.772, 1.399, 22.017], [10.504, 6.657, 23.787], [5.026, 4.927, 18.531], [9.134, 3.164, 22.309], [3.889, 10.15, 22.315], [9.109, 10.225, 20.188], [6.674, 1.185, 16.769], [0.907, 8.416, 17.774], [10.547, 4.911, 21.824], [2.776, 8.398, 22.024], [8.02, 4.916, 22.03], [2.772, 4.899, 22.019], [4.269, 10.167, 20.222], [10.506, 3.159, 23.781], [6.551, 8.406, 23.423], [3.888, 3.151, 22.31], [4.91, 9.129, 12.615], [3.312, 7.984, 14.225], [9.78, 5.301, 13.162], [6.671, 2.659, 19.878], [2.98, 4.347, 13.104], [10.201, 4.414, 17.44], [10.155, 9.393, 15.674], [5.472, 6.878, 11.565], [1.388, 6.303, 16.666], [1.288, 2.545, 16.603], [6.544, 3.376, 13.408], [1.268, 9.928, 19.795], [7.49, 8.048, 12.342], [6.831, 3.759, 15.684], [8.036, 6.368, 16.404], [10.399, 1.499, 18.501], [6.752, 9.66, 13.792], [4.638, 4.136, 16.486]]}, "notes_on_the_results": {"known_limit": "Where our DFT code holds a lanthanide's 4f shell in the core, it uses pslibrary's PAW files with an added f projector. That projector was set by agreement with VASP, so a repeat in VASP isn't wholly independent. "}, "run_times": ["melt and quench of 2 cells with the learned potential PET-MAD, 64 runs (162 atoms): 2,085 to 5,682 s each on 4 vCPUs (AMD EPYC, Intel Xeon).", "r²SCAN relaxation in our DFT code, 128 runs (162 atoms): 158 to 825 s each on 16 vCPUs (AMD EPYC, Intel Xeon).", "HSE06 single point in our DFT code, 4 runs (162 atoms): 717 to 1,024 s each on 16 vCPUs (Intel Xeon)."]}